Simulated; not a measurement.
{"formula": "La3CuN3", "space_group": "P4/mmm", "property": "surface energy and work function", "of": {"face": "(0 0 1)", "terminations": ["LaN, with Cu at 1.85 Å beneath it as cut", "LaN, with LaN at 2.51 Å and Cu at 4.36 Å beneath it as cut"]}, "method": {"name": "r²SCAN on a slab", "program": "dft", "known_error": "In our r²SCAN tests, work functions were 0.2 eV too low on average and up to 0.7 (37 faces of 16 crystals), and five elements' mean surface energies within 21% of measurement; compounds' are untested."}, "notes": ["The surface stress is rough: in our test on one face of a metal, it went from 0.8 to 1.9 N/m with the mesh and the thickness.", "The slab's two sides differ, so its energy and stress are their means, and any pair of numbers is in the order of the terminations.", "The slab is bare and stoichiometric. A learned potential (PET-OMat) chose its cut and starting positions, from which r²SCAN relaxed it, with its middle held. A reconstruction may have been missed, and no other thickness was tried."], "caution": "Some of these results are doubtful; see the notes after them.", "structure": {"cell": {"a": 3.771, "c": 8.725}, "sites": [["La", "1a", 0, 0, 0], ["La", "2h", 0.5, 0.5, 0.2898], ["Cu", "1b", 0, 0, 0.5], ["N", "1c", 0.5, 0.5, 0], ["N", "2g", 0, 0, 0.2854]], "relaxed_in": "r²SCAN", "starting_structure": "a calculated one from the Alexandria database", "slab": {"atoms": 28, "thickness_A": 17.5, "surface_cell": {"a": 3.77, "b": 7.54, "gamma": 90.0}}}, "values": {"mean_surface_energy_J_per_m2": 1.01, "work_function_eV": [3.04, 1.4], "mean_tensile_surface_stress_averaged_over_directions_N_per_m": 1.9, "outer_atoms_move_out_from_slab_middle_A": [{"N": -0.01, "La": 0.33}, {"La": -0.12, "N": -0.28}]}, "ground_state": {"method": "r²SCAN", "program": "dft", "energy_above_hull_meV_per_atom": 28, "magnetic_order": "none"}, "notes_on_the_results": {"notes": ["Those differ slightly, which adds to the error of any difference between the runs, and can by itself fail a check.", "Relaxing doubles the face's cell.", "The cut breaks 28.1 La–La (3.67 Å) and 14.1 La–N (2.49 to 2.53 Å) bonds per nm², for the two new faces together."]}, "run_times": {"this_property": ["The learned potential PET-OMat, first guess at the structure, which DFT may not use (7 atoms): 7 s on 4 vCPUs (AMD EPYC).", "The learned potential PET-OMat, screening and relaxations of candidate slabs, 3 runs (at most 112 atoms): from 41 s (1 face) to 5.0 min (14 faces) on 16 vCPUs (AMD EPYC), summing to 7.0 min.", "r²SCAN relaxation in a fixed cell, 2 runs (cell with vacuum): 44 s (28 atoms, 35 k-points, 5 steps) and 51 s (56 atoms, 25 k-points, 6 steps) on 16 vCPUs.", "r²SCAN single point, 3 runs: from 16 s (14 atoms, 1,152 k-points) to 37 s (28 atoms, 77 k-points, cell with vacuum) on 16 vCPUs, summing to 75 s.", "r²SCAN single point (7 atoms, 1,925 k-points): 1.8 min on 4 vCPUs (Intel Xeon).", "r²SCAN relaxation in a fixed cell (28 atoms, 50 k-points, cell with vacuum, 7 steps): 4.5 min on 16 vCPUs (AMD EPYC).", "r²SCAN single point, 2 runs (cell with vacuum): 2.3 min (28 atoms, 120 k-points) and 3.1 min (56 atoms, 64 k-points) on 16 vCPUs (AMD EPYC).", "Together these used 5.4 vCPU-hours.", "These runs were for 3 cuts of its faces together."]}}